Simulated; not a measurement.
{"step": "SiH(CH3)3* → Si(CH3)3* + H*", "covered_by": "acac*, 4 in the cell, or 2.5 a nm²", "abbreviations": {"acac": "acetylacetonate, C5H7O2"}, "face": "Ru(0001)", "about": "Part of a network of reactions for the thermal atomic layer deposition of Ru on itself. The slab was cut from the crystal at rev-vdW-DF2's lattice (a = 2.711, c = 4.276 Å), and is 6.4 Å thick, with its lowest 50% of atoms held. In rev-vdW-DF2's tests of this slab with Cl, CO and an adatom, a finer k-mesh than the energies' moved an energy of adsorption by up to 0.01 eV (0.5%), a wider cell (where the site was the same) by 0.01 eV (0.6%), and more held layers by 0.07 eV (3.3%), where the percentages are of those energies' mean size.", "method": "Plane-wave PAW DFT in our DFT code. rev-vdW-DF2 made the structures and vibrations, from starts that learned potentials proposed, and r²SCAN+rVV10, optB88-vdW and RPBE are single points on those structures. optB88-vdW is close kin to rev-vdW-DF2, so their agreement shows little. RPBE has no dispersion, so it binds large fragments too weakly, to the slab and to each other. A star marks what is adsorbed. Energies are electronic, with no zero-point energy unless they say so. PET-MAD ran with D3 dispersion. The slab is Ru100, with its lowest 50 atoms held, in a cell of 1.59 nm² by 25 Å, with a dipole correction. Its k-mesh is 2×2 shifted for structures and 3×3 shifted for energies, which are extrapolated from a Gaussian smearing of 0.2 eV. Each energy had a search for lower electronic states. rev-vdW-DF2's also tested for a magnet, and the other methods have spin only where it found one. In a bond or a structure the slab's atoms are marked (s) and the layer's (l), and z is from the slab's highest atom under the layer alone. Atoms count as bonded within 1.22 times the sum of their covalent radii plus 0.1 Å, and hollows of different stacking aren't told apart. Wavenumbers are with the slab held still, so by the reduced mass the stretch of a bond to one of its atoms is too low, by up to about half where that atom is much the lighter. The layer is held still too, so the stretch of a heavy atom's bond to one of its light atoms can be several times too low. The layer's copies are spectators, and whatever the equation names is added to them. Every structure has that same count, which stay whole on the slab but are arranged anew, and its energy is taken against the layer alone, as its own search arranged it, which needn't be the lowest way. What is added can squeeze the spectators into the rest of a small cell, which can cost more than on a wide face at this coverage. Only a metal atom that is added, bare or in a complex, may bond to spectators, and not if one of its ligands is their like. Any other bond to one counts as another species, and so as another step. Whether such a layer would form, or last at a process's temperature, isn't tested here. Each reactant and product is at its lowest found, in a cell of its own with the whole layer. But SiH(CH3)3* was sought by landing the free molecule, so a lower form may lie behind a barrier. A path may pass through such a form, and the values still count from the given one.", "the_layer_alone_in_rev-vdW-DF2": {"copies_by_their_bonds": {"C to 1 Ru (×2); O to 1 Ru (×2)": 2, "C to 1 Ru (×3); O to 1 Ru; O to 2 Ru": 1, "C to 1 Ru; H to 1 Ru (×2); O to 1 Ru (×2)": 1}}, "search": "The learned potential PET-MAD began 18 scans and 40 guesses with the bonds half made, tried tops in 64 further arrangements of the spectators, and refined the lowest. DFT tried 3 of its lowest paths, and a lower one may exist. Moves between sites, of the spectators too, are taken to be faster than the step.", "known_errors": ["Against 15 barriers of small molecules on Ru, Rh, Ir and NiAl, derived from measurements (three are those of functionals that match molecular beams, one of them RPBE), the mean absolute error was 0.41 eV (46% of the mean size) in rev-vdW-DF2, 0.50 (55%) in r²SCAN+rVV10, 0.35 (39%) in optB88-vdW and 0.16 (18%) in RPBE. On average rev-vdW-DF2 put the 7 from the gas 0.56 eV (77%) too low, the 5 splittings on the surface 0.29 eV (31%) too low and the 3 recombinations 0.28 eV (22%) too high. In rev-vdW-DF2, 29 differences between them of over 0.2 eV (0.87 on average) were 58% off, and 86% had the right sign. So rev-vdW-DF2 missed our pass mark (0.2 eV and 25%, with differences under 50% off and 85% right in sign). RPBE met it. Trends between faces are barely tested. No measured case had a halogen, a precursor or a large ligand, or was on Mo or a silicide.", "That check is of clean faces. Among spectators only two values were checked, water's binding among O on Ru and CO's barrier to burning among O on Rh (with 0.44 of a layer, against the measured 0.5), and the mean absolute error was 0.18 eV (20% of the mean size) in rev-vdW-DF2, 0.33 (37%) in r²SCAN+rVV10, 0.18 (21%) in optB88-vdW and 0.27 (30%) in RPBE. These are too few for a pass.", "A lower arrangement may exist. A fragment that is no step's reactant has seldom had such a start.", "Of 161 random states and tops on covered faces, a search twice as long from another seed found one lower by over 0.1 eV for 29 (18%), by 1.12 eV at most, and only a higher one for 25. It found one for 1 of the 2 that had none.", "In 14 random cases with no spin in the narrower cells, VASP's r²SCAN+rVV10 gave the saddles' heights over their two ends within 0.008 eV of this program's on average (1.0% of their mean size), and 0.04 eV at worst."], "outcome": "On the lowest proposed path DFT found no saddle, and its start relaxed straight to the products. The top is no stationary point: DFT relaxed it with its reacting coordinates held where PET-MAD's path was highest, and with springs on any other bond within the adsorbate that was about to part.", "top_above_the_reactants_eV": {"covered": {"rev-vdW-DF2": 0.42, "r²SCAN+rVV10": 0.15, "optB88-vdW": 0.3, "RPBE": 1.18, "range": "1.03 eV, 201% of their mean size (0.27 eV without RPBE)"}, "clean": {"rev-vdW-DF2": 0.14, "r²SCAN+rVV10": 0.17, "optB88-vdW": 0.13, "RPBE": 0.0}}, "top_above_the_free_molecule_eV": {"covered": {"rev-vdW-DF2": -0.03, "r²SCAN+rVV10": -0.3, "optB88-vdW": -0.36, "RPBE": 1.26, "range": "1.62 eV, 332% of their mean size (0.33 eV without RPBE)", "signs": "differ, but only by RPBE's"}, "clean": {"rev-vdW-DF2": -0.29, "r²SCAN+rVV10": -0.41, "optB88-vdW": -0.38, "RPBE": 0.35}}, "rates": {"about": "By transition-state theory, at kT/h over the highest in free energy of the top and the two sides, with no tunnelling, diffusion or count of equivalent paths. Where two fragments meet, a constant is per site, and is to be multiplied by both coverages. The adsorbate's atoms vibrate harmonically on a rigid slab, with imaginary modes and those under 50 cm⁻¹ raised to that, which understates the entropy of what is loosely bound. They leave out the layer's own vibrations and the entropy of its arrangements. The products apart have no energy here, so no rise to them is counted.", "°C": [200, 300, 400], "forward": {"rev-vdW-DF2_zero_point_change_to_the_top_eV": -0.03, "rev-vdW-DF2_prefactor_over_the_top_at_300_°C_per_s": "2.2e+11", "log10_rate_constant_per_s": {"rev-vdW-DF2": [7.3, 8.0, 8.5], "r²SCAN+rVV10": [10.1, 10.3, 10.5], "optB88-vdW": [8.5, 9.0, 9.4], "RPBE": [-0.9, 1.2, 2.7], "range": [11.0, 9.1, 7.8], "range_without_RPBE": [2.8, 2.3, 2.0]}}, "from_the_gas": {"about": "Of an ideal gas that is trapped at every collision, and then either leaves or takes this step, on 15 sites a nm². It assumes a free way to where the path begins, which may be a ready hole in the layer, so the real chance may be orders of magnitude lower.", "collisions_per_site_and_s_at_10_Pa": [9400.0, 8500.0, 7900.0], "log10_chance_per_collision_if_the_way_in_is_free": {"rev-vdW-DF2": [-4.6, -4.5, -4.4], "r²SCAN+rVV10": [-1.7, -2.2, -2.4], "optB88-vdW": [-1.1, -1.6, -2.0], "RPBE": [-18.3, -15.9, -14.1], "range": [17.2, 14.3, 12.1], "range_without_RPBE": [3.5, 2.9, 2.4]}}}, "in_rev-vdW-DF2": {"apart": {"SiH(CH3)3*": "it lies clear of the slab", "H*": "H to 3 Ru"}, "along_the_path": {"top": {"eV_against_the_top_on_the_structures_mesh": 0.0, "parting_Si5–H6_Å": 1.61, "bonded": "Si to 1 Ru; H to 1 Ru"}, "after": {"eV_against_the_top_on_the_structures_mesh": -0.28, "parting_Si5–H6_Å": 2.47, "bonded": "Si to 1 Ru; H to 2 Ru"}}, "at_the_top": {"bonds_to_the_slab_Å": {"Si5–Ru(s)": [2.7], "H6–Ru(s)": [1.7]}, "own_bonds_Å": {"C1–Si5": 1.89, "Si5–H6": 1.61, "Si5–C7": 1.9, "Si5–C11": 1.88}, "bader_charge_e": -0.0, "bader_charges_e": {"C1": -0.71, "Si5": 2.59, "C7": -0.65, "C11": -0.71}, "work_function_eV": {"the_layer_alone": 3.63, "with_it": 3.29}, "wavenumbers_cm-1": "64i 63 77 103 134 148 188 195 219 228 247 258 268 607 650 661 687 725 749 812 823 848 1204 1217 1227 1320 1364 1383 1394 1398 1402 1426 1753 2886 2887 2931 2963 2969 2986 2987 3011 3046", "to_the_nearest_spectators_Å": ["H2–H(l) 2.07", "H13–H(l) 2.29", "H3–O(l) 2.48"], "structure_Å": "C1 0.00 0.00 2.92; H2 -0.30 0.94 2.43; H3 -0.69 -0.77 2.53; H4 -0.17 0.08 4.01; Si5 1.82 -0.41 2.63; H6 2.49 -1.43 1.58; C7 2.20 -1.61 4.06; H8 1.95 -1.09 5.00; H9 3.26 -1.89 4.09; H10 1.59 -2.52 3.99; C11 2.90 1.06 3.08; H12 2.73 1.32 4.14; H13 2.70 1.94 2.46; H14 3.96 0.80 2.97; Ru(s) 2.25 -0.87 0.01; H(l) 0.12 2.95 2.71; H(l) 4.26 3.58 2.86; O(l) -3.07 -1.09 1.94"}}, "notes": ["Some of the clean face's values are from a cell of another width.", "On the clean face, the saddle's mode hardly changes the reacting Si–H distance, so it's mainly another motion, such as a turn, a slide or an approach to the slab.", "The two faces' tops are bound in unlike ways, so their difference includes a change of path."], "doubts": ["The barrier to getting through the layer from the gas has no estimate here, and may be what limits this step.", "Some of these results are doubtful; see the notes after them."], "notes_on_the_results": {"doubts": ["On PET-MAD 32 of 112 starts of SiH(CH3)3* on the clean face broke up, so it may split as it lands. Its state is only the lowest that stayed whole.", "Another path has a saddle in rev-vdW-DF2, at +0.19 eV from this top."]}, "run_times": ["a search for a fragment's layers with the learned potential PET-MAD (226 atoms): 8,138 s on 16 vCPUs (AMD EPYC).", "anneals by molecular dynamics, and relaxations with a learned potential, and not DFT (156 atoms): 108 s on one shared H100.", "relaxations with a learned potential, and not DFT (156 atoms): 3 s on one shared H100.", "rev-vdW-DF2 relaxation of a slab in our DFT code, 4 runs (156 atoms): 301 to 1,219 s each on 16 vCPUs (AMD EPYC).", "a run of our DFT code that needed more memory (156 atoms): 382 s on 16 vCPUs (AMD EPYC).", "rev-vdW-DF2 single point on a slab in our DFT code, with a search for lower electronic states (156 atoms): 546 s on 32 vCPUs (AMD EPYC).", "a search for a fragment's poses with the learned potential PET-MAD (114 atoms): 899 s on 16 vCPUs (Intel Xeon).", "a search for a step's saddles with the learned potential PET-MAD, 2 runs (114 to 170 atoms): 1,683 to 3,166 s each on 16 vCPUs (AMD EPYC, Intel Xeon).", "a search for a fragment's poses among spectators with the learned potential PET-MAD (170 atoms): 1,501 s on 16 vCPUs (Intel Xeon).", "rev-vdW-DF2 search for a saddle and its ends in our DFT code, with the learned potential PET-MAD choosing the steps (170 atoms): 2,841 s on 16 vCPUs (Intel Xeon).", "rev-vdW-DF2 single point on a slab in our DFT code, with a search for lower electronic states, 3 runs (156 to 170 atoms): 96 to 1,325 s each on 16 vCPUs (AMD EPYC).", "r²SCAN+rVV10 single point on a slab in our DFT code, with a search for lower electronic states, 2 runs (156 to 170 atoms): 575 to 1,485 s each on 16 vCPUs (AMD EPYC, Intel Xeon).", "optB88-vdW single point on a slab in our DFT code, with a search for lower electronic states, 2 runs (156 to 170 atoms): 174 to 224 s each on 16 vCPUs (AMD EPYC, Intel Xeon).", "RPBE single point on a slab in our DFT code, with a search for lower electronic states, 2 runs (156 to 170 atoms): 101 to 143 s each on 16 vCPUs (AMD EPYC).", "rev-vdW-DF2 force constants of an adsorbate by finite differences in our DFT code, 3 runs (170 atoms): 1,420 to 3,591 s each on 16 vCPUs (Intel Xeon)."]}